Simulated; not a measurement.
{"formula": "La2NiO4", "space_group": "P4_2/ncm", "property": "surface energy and band edges", "of": {"face": "(1 0 0)", "termination": "half a plane of O, with O at 1.17 Å beneath it as cut"}, "method": {"name": "r²SCAN+U (U = 2.4 eV on Ni) on a slab, with HSE06 for the band edges that are marked so", "program": "dft", "known_error": "Magnets with a gap are untested, and on ten faces of other crystals ionisation energies were on average 0.8 eV too low in r²SCAN and 0.4 eV off in HSE06, and up to 1.7 and 1.1 too low. No slab in those tests had a U."}, "notes": ["The slab was started in the crystal's magnetic order, and no other was tried at the face.", "The moments are sizes, for each element's outermost atoms, however deep those lie. Each is within a sphere whose radius is about 0.4 of its atom's shortest bond, so a change in that bond at the face changes the value by that alone.", "The cut leaves half of one plane on each side, and a face that ends in a whole plane can have very different values.", "The cut breaks 23.2 La–O (2.51 to 3.10 Å) and 5.8 Ni–O (1.96 to 1.98 Å) bonds per nm², for the two new faces together.", "With a U, the d or f electrons at a face may have several states, and no other was sought.", "The slab is bare and stoichiometric. A learned potential (PET-OMat) chose its cut and starting positions, from which r²SCAN+U relaxed it, with its middle held. A reconstruction may have been missed.", "The remaining notes are on the crystal's structure and ground state.", "In our tests on oxides of divalent Mn or Ni, the gap in r²SCAN with a U was mostly too narrow, by up to 1.8 eV.", "r²SCAN+U can choose the wrong magnetic order, or give one to a crystal that really has none."], "values": {"surface_energy_J_per_m2": 1.08, "ionisation_energy_eV": 5.02, "electron_affinity_eV": 2.49, "ionisation_energy_hse06_eV": 5.62, "electron_affinity_hse06_eV": 2.17, "gap_at_face_eV": 2.53, "tensile_surface_stress_averaged_over_directions_N_per_m": 0.2, "outer_atoms_move_out_from_slab_middle_A": {"O": -0.31}, "moment_within_spheres_of_topmost_atoms_μB": {"Ni": 1.58}, "their_moment_within_spheres_in_the_crystal_μB": {"Ni": 1.61}}, "structure": {"origin_choice": 2, "cell": {"a": 5.549, "c": 12.434}, "sites": [["La", "8i", 0.0104, 0.0104, 0.1366], ["Ni", "4c", 0, 0, 0.5], ["O", "4a", 0.75, 0.25, 0], ["O", "4e", 0.25, 0.25, 0.4802], ["O", "8i", 0.0393, 0.0393, 0.6779]], "relaxed_in": "r²SCAN+U (U = 2.4 eV on Ni)", "starting_structure": "a measured one from the Crystallography Open Database", "slab": {"atoms": 84, "thickness_A": 16.6, "surface_cell": {"a": 5.55, "b": 12.43, "gamma": 90.0}}}, "ground_state": {"method": "r²SCAN+U", "program": "dft", "energy_above_hull_meV_per_atom": 10, "magnetic_order": "antiferromagnetic"}, "run_times": {"this_property": ["The learned potential PET-OMat, first guess at the structure, which DFT may not use (28 atoms): 11 s on 4 vCPUs (AMD EPYC).", "The learned potential PET-OMat, screening and relaxations of candidate slabs, 4 runs: from 1.7 min (at most 96 atoms, 1 face) to 4.4 min (at most 200 atoms, 6 faces) on 16 vCPUs, summing to 12 min.", "r²SCAN+U single point, 2 runs (168 atoms, spin-polarised, cell with vacuum): 14 min (6 k-points) and 54 min (28 k-points) on 32 vCPUs (AMD EPYC).", "r²SCAN+U single point, 4 runs (28 atoms, spin-polarised): from 33 s (40 k-points) to 2.2 min (48 k-points) on 4 vCPUs, summing to 5.3 min.", "r²SCAN+U single point, 9 runs (spin-polarised): from 17 s (28 atoms, 9 k-points, cell with vacuum) to 9.0 min (168 atoms, 6 k-points, cell with vacuum) on 16 vCPUs (AMD EPYC), summing to 24 min.", "r²SCAN+U relaxation in a fixed cell, 3 runs (spin-polarised, cell with vacuum, 6 steps): from 2.0 min (56 atoms, 9 k-points) to 8.3 min (112 atoms, 6 k-points) on 16 vCPUs (AMD EPYC), summing to 14 min.", "r²SCAN+U relaxation in a fixed cell (168 atoms, 6 k-points, spin-polarised, cell with vacuum, 6 steps): 9.6 min on 32 vCPUs (AMD EPYC).", "r²SCAN+U relaxation in a fixed cell (28 atoms, 9 k-points, spin-polarised, cell with vacuum, 6 steps): 2.6 min on 4 vCPUs (AMD EPYC).", "r²SCAN+U relaxation in a fixed cell (56 atoms, 6 k-points, spin-polarised, cell with vacuum, 5 steps): 6 s on one H100 GPU.", "r²SCAN+U single point with band energies, 3 runs (spin-polarised, cell with vacuum): from 4.6 min (56 atoms, 16 k-points, bands at 38 k-points) to 26 min (168 atoms, 6 k-points, bands at 17 k-points) on 16 vCPUs (AMD EPYC), summing to 42 min.", "r²SCAN+U single point with band energies (28 atoms, 16 k-points, bands at 1 k-point, spin-polarised): 35 s on 4 vCPUs (AMD EPYC).", "HSE06 single point with band energies (28 atoms, 16 k-points, bands at 1 k-point, spin-polarised): 85 s on 16 vCPUs (AMD EPYC).", "HSE06 single point (112 atoms, 2 k-points, spin-polarised, cell with vacuum): 5.4 h on 32 vCPUs (Intel Xeon).", "HSE06 single point, 2 runs (spin-polarised, cell with vacuum): 19 min (28 atoms, 9 k-points) and 42 min (56 atoms, 3 k-points) on 16 vCPUs (AMD EPYC).", "Together these used 257 vCPU-hours and 6 s of an H100.", "These runs were for 3 cuts of its faces together."]}}